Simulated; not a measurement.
{"formula": "NiSO4", "space_group": "Cmcm", "property": "lattice thermal conductivity", "of": {"temperature_K": 600}, "method": {"name": "the phonons' Boltzmann equation with three-phonon, four-phonon and isotope scattering but none by spins, and wave-like tunnelling between branches, on forces from r²SCAN+U", "program": "The DFT code, phono3py 4.13 and FourPhonon 1.3, with our own scripts for the force constants", "known_error": "In our test of r²SCAN near 300 K on 44 crystals that are bonded in three dimensions, it lay typically 13% above single crystals' measured values and 50% above polycrystals', and one in ten was off by a factor of 2. None of those was a metal or a magnet, or held hydrogen."}, "notes": ["The conductivity is a mean over directions, for the perfect lattice as it is at 0 K, whether or not that survives to this temperature.", "The force constants were fitted to the forces in 58 randomly displaced supercells, with Born charges found by perturbation theory with PBEsol+U, on the crystal as relaxed in that, with a U of 6.2 eV on Ni.", "The forces are those of the antiferromagnetic state that was calculated, at 0 K. Heat that the spins carry is left out, and so is their scattering of phonons. That scattering would lower the lattice's part, above all where the spins are disordered. In our test at 300 K, MnF₂, MnO and MnTe, and NiO and Fe₂O₃ with a U, came out at 0.7 to 1.4 times their measured conductivities, but Cr₂O₃ at 3.4 times.", "The strongest bonds set the cubic forces' share, which says little of a loosely held atom.", "The carriers' medians are weighted by the heat that each mode carries, and that of the free path needn't be the product of the other two. These medians follow whichever modes still carry the heat, so more scattering can raise them.", "Branches are counted from the lowest at each wavevector.", "The phonons' mesh has 630 wavevectors, and a listed mode's share of the heat is that of all its equivalent wavevectors together. The modes nearest Γ also stand for the longer waves that the mesh misses, so their shares, and those of the lowest frequencies, depend on the mesh.", "Tunnelling between branches is in the conductivity, and is left out of the shares of the heat and of the medians.", "The grains' walls are taken to scatter every phonon. The values by axis within one grain have the bulk crystal's tunnelling.", "An element's sites are numbered in the order in which the structure lists them.", "The heat capacity and the diffusivity too are the vibrations' alone.", "Wavevectors q are in the reciprocal axes of the conventional cell.", "The remaining notes are on the crystal's structure and ground state.", "In our tests on oxides of divalent Mn or Ni, the gap in r²SCAN with a U was mostly too narrow, by up to 1.8 eV.", "r²SCAN+U can choose the wrong magnetic order, or give one to a crystal that really has none."], "values": {"conductivity_W_per_m_K": 5.2, "conductivity_by_axis_W_per_m_K": {"a": 6.3, "b": 4.6, "c": 4.7}, "isotopically_pure_conductivity_W_per_m_K": 5.3, "conductivity_in_100_nm_grains_W_per_m_K": 4.3, "conductivity_by_axis_within_one_100_nm_grain_W_per_m_K": {"a": 5.3, "b": 3.5, "c": 3.9}, "frequency_below_which_heat_is_carried_in_100_nm_grains_cm-1": {"50%": 114, "90%": 290}, "percent_of_heat_by_the_lowest_three_branches_in_100_nm_grains": 66, "lattice_thermal_diffusivity_mm2_per_s": 1.6, "isochoric_heat_capacity_MJ_per_m3_K": 3.31, "heat_carriers": {"median_free_path_nm": 11, "median_speed_km_per_s": 3.5, "median_lifetime_ps": 3.1, "percent_of_heat_capacity_that_carries_half_the_heat": 1.7}, "frequency_below_which_heat_is_carried_cm-1": {"50%": 102, "90%": 253}, "percent_of_heat_by_frequency_cm-1": {"0 to 100": 50, "100 to 200": 36, "200 to 300": 7, "300 to 400": 1, "400 to 500": 0, "500 to 600": 0, "600 to 700": 0, "700 to 800": 0, "800 to 900": 0, "900 to 1000": 1, "over 1000": 5}, "percent_of_heat_by_branch": {"1": 28, "2": 20, "3": 25, "4": 3, "5": 4, "6": 3, "7 to 36": 18}, "modes_that_carry_the_most_heat": [{"branch": 3, "at": "q = (0, 1/5, 0)", "equivalent_wavevectors": 2, "frequency_cm-1": 52, "speed_km_per_s": 6.0, "lifetime_ps": 26, "percent_of_heat": 4.1}, {"branch": 1, "at": "q = (1/9, 0, 1/7)", "equivalent_wavevectors": 4, "frequency_cm-1": 37, "speed_km_per_s": 3.5, "lifetime_ps": 35, "percent_of_heat": 2.7}, {"branch": 3, "at": "q = (1/9, 1/5, 0)", "equivalent_wavevectors": 4, "frequency_cm-1": 74, "speed_km_per_s": 6.7, "lifetime_ps": 6.8, "percent_of_heat": 2.1}, {"branch": 1, "at": "q = (1/9, 0, 0)", "equivalent_wavevectors": 2, "frequency_cm-1": 26, "speed_km_per_s": 3.7, "lifetime_ps": 37, "percent_of_heat": 1.8}, {"branch": 3, "at": "q = (0, 0, 1/7)", "equivalent_wavevectors": 2, "frequency_cm-1": 42, "speed_km_per_s": 5.4, "lifetime_ps": 16, "percent_of_heat": 1.7}, {"branch": 1, "at": "q = (0, 1/5, 1/7)", "equivalent_wavevectors": 4, "frequency_cm-1": 39, "speed_km_per_s": 3.5, "lifetime_ps": 20, "percent_of_heat": 1.6}, {"branch": 3, "at": "q = (1/9, 0, 0)", "equivalent_wavevectors": 2, "frequency_cm-1": 57, "speed_km_per_s": 7.7, "lifetime_ps": 7.9, "percent_of_heat": 1.6}, {"branch": 1, "at": "q = (1/9, 1/5, 1/7)", "equivalent_wavevectors": 8, "frequency_cm-1": 47, "speed_km_per_s": 3.5, "lifetime_ps": 11, "percent_of_heat": 1.6}], "heat_capacity_weighted_anharmonic_linewidth_percent_of_frequency": 2.6, "cubic_forces_at_classical_thermal_displacements_percent_of_harmonic": 18, "four_phonon_percent_of_heat_carrying_phonons_scattering": 15, "tunnelling_percent_of_conductivity": 7}, "structure": {"cell": {"a": 5.17, "b": 7.864, "c": 6.323}, "sites": [["Ni", "4a", 0, 0, 0], ["S", "4c", 0, 0.3516, 0.25], ["O", "8f", 0, 0.2516, 0.0564], ["O", "8g", 0.2352, 0.4649, 0.25]], "relaxed_in": "r²SCAN+U (U = 2.4 eV on Ni)", "starting_structure": "a measured one from the Crystallography Open Database"}, "ground_state": {"method": "r²SCAN+U", "program": "dft", "energy_above_hull_meV_per_atom": 0, "magnetic_order": "antiferromagnetic"}, "notes_on_the_results": {"notes": ["The conductivity would be 20% higher without four-phonon scattering, and 1% higher in the relaxation-time approximation.", "Our own correction for the longest sound waves, which phono3py's mesh samples poorly, gives 11% of the conductivity.", "Tunnelling isn't calculated again for the mean values without four-phonon scattering, with one isotope of each element and in grains, but is held at 0.36 W/(m K).", "By the fitted force constants, the lowest optical mode at Γ is 162 cm⁻¹, moving the atoms mostly along a, with 97% of its kinetic energy on Ni; and the lowest mode of the waves that double the cell, at q = (0, 0, 1/2), is 101 cm⁻¹, moving the atoms mostly along b, with 43% of its kinetic energy on Ni, 40% on O (21% on O1 and 20% on O2) and 17% on S.", "A separate calculation of its harmonic spectrum, by frozen waves, found no imaginary mode at its own wavevectors."]}, "run_times": {"this_property": ["Drawing of randomly displaced supercells: 2 s on 4 vCPUs (AMD EPYC).", "r²SCAN+U single point, 47 runs (spin-polarised): from 36 s (72 atoms, 6 k-points) to 5.0 min (120 atoms, 2×2×2 k-mesh) on 4 vCPUs, summing to 84 min.", "r²SCAN+U single point, 7 runs (spin-polarised): from 17 s (96 atoms, 4 k-points) to 64 s (120 atoms, 6 k-points) on 16 vCPUs, summing to 4.2 min.", "r²SCAN+U single point, 8 runs (spin-polarised): from 4 s (120 atoms, 4 k-points) to 4 s (96 atoms, 2×2×2 k-mesh) on one H100 GPU, summing to 31 s.", "PBEsol+U single point (24 atoms, 36 k-points, spin-polarised): 14 s on 4 vCPUs (AMD EPYC).", "PBEsol+U single point (24 atoms, 144 k-points, spin-polarised): 12 s on 16 vCPUs (AMD EPYC).", "PBEsol+U relaxation (24 atoms, 36 k-points, spin-polarised, 6 steps): 9 s on 16 vCPUs (AMD EPYC).", "PBEsol+U single point with band energies, 2 runs (24 atoms, 144 k-points, spin-polarised): 11 s (bands at 14 k-points) and 21 s (bands at 73 k-points) on 16 vCPUs (AMD EPYC).", "PBEsol+U DFPT permittivity and Born charges with their ground state (24 atoms, 36 k-points, 144-point k-mesh for the field's response in a reduced basis, spin-polarised): 71 s on one H100 GPU.", "phono3py and FourPhonon, phonon Boltzmann transport with three-phonon scattering and randomly sampled four-phonon processes, after a fit of force constants to given forces (12 atoms, 630 three-phonon q-points): 3.4 min on 16 vCPUs (AMD EPYC).", "Together these used 7.8 vCPU-hours and 1.7 min of an H100."]}}